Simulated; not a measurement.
{"formula": "La2S3", "space_group": "I-42d", "property": "relaxed structure and formation energy", "method": {"name": "r²SCAN+rVV10", "program": "dft"}, "notes": ["A learned potential took the relaxation's first steps, and DFT finished it. No distortion of lower symmetry was looked for, except any that an order of spins or orbitals brings, so the crystal may be unstable against one.", "The hull is built from a list of measured and predicted phases of these elements, in the same method. Most of those were relaxed by a learned potential and then loosely by DFT, which in a few left the potential's cell as it was.", "A label such as La1 counts that element's sites, in the structure's order.", "The formation energy is relative to double hcp La and orthorhombic S₈.", "The relaxed crystal is itself among the listed phases, one from the Materials Project.", "The gap in r²SCAN+rVV10 is typically 20 to 30% too narrow, by our tests."], "caution": "Some of these results are doubtful; see the notes after them.", "values": {"formation_energy_eV_per_atom": -2.52, "energy_above_hull_meV_per_atom": 18, "cohesive_energy_eV_per_atom": 6.06, "band_gap_eV": 2.2, "density_g_per_cm3": 4.98, "volume_Å3_per_atom": 24.92, "magnetic_order": "none", "dimensions_of_bonding": 3, "is_polar": false, "nearest_neighbours_Å": {"La–S": 2.88}, "neighbours": {"La1": "8 S at 2.90 to 3.11 Å", "La2": "8 S at 2.92 to 3.16 Å", "La3": "8 S at 2.88 to 3.30 Å", "S1": "6 La at 2.91 to 3.30 Å", "S2": "5 La at 2.88 to 3.10 Å", "S3": "5 La at 2.88 to 3.11 Å"}, "shortest_distances_of_other_pairs_Å": {"La–La": 3.99}, "lowest_mixture_of_other_formulas": [{"formula": "La15S22", "space_group": "C2/m", "share_of_atoms": 0.911, "formation_energy_eV_per_atom": -2.482, "structure_is_by_analogy": true}, {"formula": "La10S19", "space_group": "P4_2/n", "share_of_atoms": 0.089, "formation_energy_eV_per_atom": -2.245, "structure_is_from": "the Materials Project"}], "energy_above_that_mixture_meV_per_atom": -59}, "measured": ["Measured on La2S3 (phase not stated): band gap 2.8 eV.", "Measured on La2S3 (phase not stated): band gap 2.7 eV.", "Measured on La2S3 (phase not stated): cohesive energy 683.6 kcal/mol, or 5.9288 eV per atom.", "Measured on La2S3 (phase not stated): cohesive energy 6.04 eV per atom (heats of formation).", "Measured on La2S3 (phase not stated): density 4.91 g/cm³ (given as specific gravity).", "Measured on La2S3 (cubic, I-43d): density 4.9 g/cm³ (298 K).", "Measured on La2S3 (phase not stated): density 5000 kg/m³.", "Measured on La2.667S4 (alloy, I-43d): formation enthalpy -1573 kJ/mol (experimental value quoted from earlier thermochemical work).", "Measured on La2S3 (phase not stated): formation enthalpy -306.8 kcal/mol (298 K).", "Measured on La2S3 (phase not stated): formation enthalpy -289 kcal/mol (298 K).", "Measured on La2S3 (Pnma): volume 25.78 Å³/atom (diffraction)."], "structure": {"cell": {"a": 8.738, "c": 26.106}, "sites": [["La", "8c", 0, 0, 0.1649], ["La", "8d", 0.3798, 0.25, 0.125], ["La", "16e", 0.1401, 0.241, 0.2887], ["S", "16e", 0.0712, 0.1762, 0.0668], ["S", "16e", 0.0727, 0.182, 0.3947], ["S", "16e", 0.0802, 0.1687, 0.7336]], "relaxed_in": "r²SCAN+rVV10", "before_relaxation": {"source": "a calculated one from the Alexandria database", "space_group": "I-42d", "cell": {"a": 8.766, "c": 26.164}, "sites": [["La", "8c", 0, 0, 0.1646], ["La", "8d", 0.3794, 0.25, 0.125], ["La", "16e", 0.1408, 0.2409, 0.2886], ["S", "16e", 0.0708, 0.1766, 0.0668], ["S", "16e", 0.0729, 0.1823, 0.3945], ["S", "16e", 0.0808, 0.1672, 0.7334]]}}, "notes_on_the_results": {"notes": ["Through its 8 S, La1 shares faces with 8 La, edges with 2 La, and corners with 8 La. Through its 8 S, La2 shares faces with 6 La, edges with 4 La, and corners with 8 La. Through its 8 S, La3 shares faces with 7 La, edges with 4 La, and corners with 6 La.", "The crystal lies 18 meV per atom above another structure of this formula, a measured one (COD 1527122) in space group Pnma. That structure has a formation energy of −2.538 eV per atom and 25.0 Å³ per atom, and is listed with 20 atoms in its primitive cell. On its own mesh of k-points, that structure's gap is 1.3 eV in r²SCAN+rVV10.", "No moments survive from a start with parallel spins.", "Whether the band gap is direct is left open, since the calculated cell is nearly 3 copies of a smaller one, whose bands it folds together."], "on_the_method": {"known_error": "On compounds with a large volume per atom in our tests, it missed measured formation enthalpies by 0.06 eV per atom and volumes by 1.7% on average. Its competing phases and elements may have used any of our builds. Put on one zero, their energies agreed within 0.13 meV per atom in nine of ten, but about one magnetic run in fifty ended in another state."}}, "run_times": {"relaxation_and_ground_state": ["The learned potential PET-MAD, first guess at the structure, which DFT may not use (40 atoms): 13 s on 4 vCPUs (AMD EPYC).", "r²SCAN+rVV10 single point, 2 runs (40 atoms): 30 s (9 k-points, spin-polarised) and 33 s (36 k-points) on 16 vCPUs (Intel Xeon).", "r²SCAN+rVV10 relaxation (40 atoms, 9 k-points, 5 steps): 16 s on 16 vCPUs (Intel Xeon).", "r²SCAN+rVV10 single point with band energies, 2 runs (40 atoms, 9 k-points): 25 s (bands at 13 k-points) and 74 s (bands at 31 k-points) on 16 vCPUs (Intel Xeon).", "Together these used 48 vCPU-minutes."]}}